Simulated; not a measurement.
{"formula": "Mg3Ag4In", "space_group": "P4/mmm", "property": "Bader charges", "method": {"name": "r²SCAN, with Bader's analysis of the density", "program": "our DFT code", "known_error": "In our tests on over 100 crystals, our DFT code's and VASP's mean charges of an element differed by 0.01 e in the median, and by about 0.3 e at most, in perchlorates, where our DFT code's match a calculation with all the electrons."}, "notes": ["A Bader charge is not an oxidation state: in a salt it's usually smaller, and in an alloy it also counts how the atoms share the space.", "Our own script averages the atoms' charges, and gives any maximum of the density on a bond between two like atoms of a non-metal or metalloid to those atoms.", "Electrons between the atoms, as in an electride, count as an atom's unless the density has a maximum there."], "structure": {"cell": {"a": 4.694, "c": 6.669}, "sites": [["Mg", "1a", 0, 0, 0], ["Mg", "1b", 0, 0, 0.5], ["Mg", "1c", 0.5, 0.5, 0], ["Ag", "4i", 0, 0.5, 0.2427], ["In", "1d", 0.5, 0.5, 0.5]], "relaxed_in": "r²SCAN", "starting_structure": "a calculated one from the Alexandria database"}, "values": {"mean_charges_e": {"Mg": 1.56, "Ag": -1.18, "In": 0.04}, "mean_basin_volumes_Å3": {"Mg": 6.3, "Ag": 26.7, "In": 21.4}}, "ground_state": {"method": "r²SCAN", "program": "our DFT code", "energy_above_hull_meV_per_atom": 1, "magnetic_order": "none"}, "run_times": {"this_property": ["Our DFT code, r²SCAN single point with Bader charges (8 atoms, 640 k-points): 19 s on 4 vCPUs (AMD EPYC)."]}}